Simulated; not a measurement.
{"formula": "BaCuTeF", "space_group": "P4/nmm", "property": "relaxed structure and formation energy", "method": {"name": "r²SCAN", "program": "dft", "known_error": "On compounds other than oxides and halides in our tests, it missed measured formation enthalpies by 0.06 eV per atom and volumes by 1.6% on average. Its competing phases and elements may have used any of our builds. Put on one zero, their energies agreed within 0.13 meV per atom in nine of ten, but about one magnetic run in fifty ended in another state."}, "notes": ["A learned potential took the relaxation's first steps, and DFT finished it. No distortion of lower symmetry was looked for, except any that an order of spins or orbitals brings, so the crystal may be unstable against one.", "The values with spin–orbit coupling rest on a further run, with no atom moved. All the others leave it out.", "The hull is built from a list of measured and predicted phases of these elements, in the same method. Most of those were relaxed by a learned potential and then loosely by DFT, which in a few left the potential's cell as it was.", "In our tests the cohesive energies of 22 transition metals missed by 0.4 eV per atom on average, and a compound carries its elements' errors in proportion.", "The formation energy is relative to bcc Ba, fcc Cu, trigonal Te and F₂ molecules.", "Our list of phases has no other structure of this formula, so none was compared.", "r²SCAN puts Cu's and Ag's filled d levels too high, so such a compound's gap is typically 0.6 to 1.1 eV too narrow, and can close.", "With spin–orbit coupling a gap in r²SCAN is usually too narrow, so it needn't be nearer the real one than the gap without."], "values": {"formation_energy_eV_per_atom": -2.14, "energy_above_hull_meV_per_atom": 0, "cohesive_energy_eV_per_atom": 4.41, "band_gap_eV": 1.23, "gap_is_direct": true, "least_direct_gap_eV": 1.23, "density_g_per_cm3": 6.27, "volume_Å3_per_atom": 23.01, "magnetic_order": "none", "formation_energy_with_spin_orbit_eV_per_atom": -2.135, "band_gap_with_spin_orbit_eV": 1.07, "least_direct_gap_with_spin_orbit_eV": 1.07, "dimensions_of_bonding": 3, "is_polar": false, "nearest_neighbours_Å": {"Ba–F": 2.66, "Cu–Te": 2.67}, "neighbours": {"Ba": "4 F at 2.66 Å and 4 Te at 3.57 Å [BaF₄Te₄ square antiprism]", "Cu": "4 Te at 2.67 Å and 4 Cu at 3.13 Å [CuTe₄ tetrahedron]", "Te": "4 Cu at 2.67 Å and 4 Ba at 3.57 Å", "F": "4 Ba at 2.66 Å"}, "shortest_distances_of_other_pairs_Å": {"Ba–Cu": 3.92}, "lowest_mixture_of_other_formulas": [{"formula": "Ba2TeF2", "space_group": "I4/mmm", "share_of_atoms": 0.625, "formation_energy_eV_per_atom": -3.363, "structure_is_from": "Alexandria"}, {"formula": "Cu7Te4", "space_group": "P-3m1", "share_of_atoms": 0.344, "formation_energy_eV_per_atom": -0.081, "structure_is_from": "OQMD"}, {"formula": "Cu", "share_of_atoms": 0.031}], "energy_above_that_mixture_meV_per_atom": -10}, "measured": ["Measured: band gap 2.3 eV (298 K, bulk sample).", "Measured: band gap 2.3 eV.", "Measured: band gap 2.3 eV (P4/nmm, 298 K, bulk)."], "structure": {"origin_choice": 2, "cell": {"a": 4.422, "c": 9.415}, "sites": [["Ba", "2c", 0.25, 0.25, 0.3433], ["Cu", "2a", 0.75, 0.25, 0], ["Te", "2c", 0.25, 0.25, 0.8401], ["F", "2b", 0.75, 0.25, 0.5]], "relaxed_in": "r²SCAN", "before_relaxation": {"source": "a calculated one from the Materials Project", "space_group": "P4/nmm", "origin_choice": 2, "cell": {"a": 4.449, "c": 9.527}, "sites": [["Ba", "2c", 0.25, 0.25, 0.3412], ["Cu", "2a", 0.75, 0.25, 0], ["Te", "2c", 0.25, 0.25, 0.8409], ["F", "2b", 0.75, 0.25, 0.5]]}}, "notes_on_the_results": {"notes": ["Through its 4 Te and 4 F, Ba shares faces with 4 Ba, edges with 4 Ba and 4 Cu, and corners with 4 Ba and 8 Cu. Through its 4 Te, Cu shares edges with 4 Ba and 4 Cu, and corners with 8 Ba and 4 Cu (Cu–Te–Cu 111°).", "The relaxed crystal is itself among the listed phases, one from the Materials Project, and the Materials Project or the COD lists a sample in its space group.", "No moments survive from a start with parallel spins.", "The band gap is direct, at Γ."]}, "run_times": {"relaxation_and_ground_state": ["r²SCAN single point, 3 runs (8 atoms): from 6 s (75 k-points) to 12 s (196 k-points) on 4 vCPUs (AMD EPYC), summing to 26 s.", "r²SCAN relaxation (8 atoms, 75 k-points, 5 steps): 10 s on 4 vCPUs (AMD EPYC).", "r²SCAN single point with band energies, 2 runs (8 atoms, 75 k-points): 7 s (bands at 3 k-points) and 12 s (bands at 58 k-points) on 4 vCPUs (AMD EPYC).", "r²SCAN+SOC single point with band energies (8 atoms, 75 k-points, bands at 9 k-points): 16 s on 4 vCPUs (AMD EPYC).", "r²SCAN+SOC single point with band energies (8 atoms, 75 k-points, with a search for the band edges over many further k-points): 9 s on 16 vCPUs (AMD EPYC).", "Together these used 7.1 vCPU-minutes."]}}